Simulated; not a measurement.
{"fragment": "CHCHCHCHCHC", "formula": "C6H5", "face": "C49-TiSi₂(021)", "about": "Part of a network of reactions for the thermal atomic layer deposition of TiSi2 on itself. The slab was cut from the crystal at rev-vdW-DF2's lattice (a = 3.537, b = 13.585, c = 3.572 Å), and is 8.6 Å thick, with its lowest 56% of atoms held and Si outermost. In rev-vdW-DF2 it had the lowest surface energy, by only 0.1%, of 34 endings of 9 low-index faces that aren't polar, each in its smallest cell, at chemical potentials midway between those of the film's equilibria with its two neighbouring solids. In rev-vdW-DF2's tests of this slab with Cl, CO and an adatom, a finer k-mesh than the energies' moved an energy of adsorption by up to 0.010 eV (0.7%), a wider cell (where the site was the same) by 0.01 eV (0.8%), and more held layers by 0.04 eV (3.3%), where the percentages are of those energies' mean size. By rev-vdW-DF2's static energies this ending would take up more Si even at the film's Si-poor limit, so a lone fragment here binds to a face that would probably be partly covered. The solid TiSi2 of a cycle's reactions is the usual form, against which this one's static energy is -0.015 eV an atom in rev-vdW-DF2. The film is taken to be this form of the crystal, though it may grow in another, or be amorphous.", "method": "Plane-wave PAW DFT. rev-vdW-DF2 made the structures and vibrations, from starts that learned potentials proposed, and r²SCAN+rVV10, optB88-vdW and RPBE are single points on those structures. optB88-vdW is close kin to rev-vdW-DF2, so their agreement shows little, and RPBE has no dispersion, so it binds large fragments too weakly. A star marks what is adsorbed. Each fragment is alone in its cell on a clean face, where a film that grows is crowded and rough. Energies are electronic, with no zero-point energy unless they say so. The slab is Ti30Si60, with its lowest 50 atoms held, in a cell of 1.36 nm² by 25 Å, with a dipole correction. Its k-mesh is 2×2 shifted for structures and 3×3 for energies, which are extrapolated from a Gaussian smearing of 0.2 eV. Each energy had a search for lower electronic states. rev-vdW-DF2's also tested for a magnet, and the other methods have spin only where it found one. Free molecules and solids were relaxed in rev-vdW-DF2 too, in cells and meshes of their own, and each method has one cutoff for them and the slab. Atoms count as bonded within 1.22 times the sum of their covalent radii plus 0.1 Å, and hollows of different stacking aren't told apart. Wavenumbers are with the slab held still, so by the reduced mass the stretch of a bond to one of its atoms is too low, by up to about half where that atom is much the lighter.", "search": "The learned potential PET-MAD relaxed 112 starts, which were made by docking it at random sites. It then tried 96 changes to the lowest. Another learned potential relaxed 144 more starts. DFT relaxed 5 of the proposed structures.", "known_errors": ["Against 9 binding energies of H, O and small molecules on Ru, Rh and Ir, derived from measurements, the mean absolute error was 0.33 eV (29% of the mean size) in rev-vdW-DF2, 0.49 (43%) in r²SCAN+rVV10, 0.33 (29%) in optB88-vdW and 0.29 (25%) in RPBE. In rev-vdW-DF2, all of them were too strong. RPBE's error is mostly that of NH₃ and two alkanes, which it binds too weakly or not at all. In rev-vdW-DF2, 7 differences between them of over 0.2 eV (0.61 on average) were 25% off, and 100% had the right sign. So rev-vdW-DF2 missed our pass mark (0.2 eV and 25%, with differences under 50% off and 85% right in sign). Trends between faces are barely tested. No measured case had a halogen, a precursor or a large ligand, or was on Mo or a compound.", "A random 75 early fragments were searched again, about three times as hard and from another seed. In rev-vdW-DF2 that found a state over 0.1 eV lower (3% of a mean formation energy) in 6 of them, by at most 0.8 eV. The larger ones among them had had about 50 to 65 starts on PET-MAD, where later ones have 112."], "first_starts_that_became_something_else_on_PET-MAD": {"cyclo[CCHCHCHCHCH]*": 6, "CHCHCHCHCCH*": 4, "cyclo[CH(C)CHCHCHCH]*": 2, "cyclo[CCH(CHCHCH)CH]*": 1, "others": 2}, "formation_energy_eV": {"reaction": "6 CH4(g) → CHCHCHCHCHC* + 9.5 H2(g)", "rev-vdW-DF2": 6.28, "r²SCAN+rVV10": 7.02, "optB88-vdW": 6.28, "RPBE": 8.29, "range": "2.01 eV, 29% of their mean size (0.74 eV without RPBE)", "signs": "agree"}, "in_rev-vdW-DF2": {"bonded": "C to 2 Si and 2 Ti; C to 1 Si and 1 Ti (×2)", "bonds_to_the_slab_Å": {"C1–Si(s)": [1.86, 1.88], "C1–Ti(s)": [2.49, 2.5], "C6–Si(s)": [1.99], "C6–Ti(s)": [2.65], "C10–Si(s)": [1.85], "C10–Ti(s)": [2.4]}, "own_bonds_Å": {"C1–C2": 1.48, "C2–C4": 1.35, "C4–C6": 1.52, "C6–C8": 1.52, "C8–C10": 1.39}, "bader_charge_e": -3.2, "bader_charges_e": {"C1": -1.73, "C2": -0.01, "C4": -0.04, "C6": -0.61, "C8": -0.09, "C10": -0.89}, "work_function_eV": {"clean": 4.95, "with_it": 4.37}, "d_band_centre_of_the_bonded_atoms_when_clean_eV": 1.01, "largest_move_of_a_slab_atom_Å": 0.27, "wavenumbers_cm-1": "97 163 198 226 308 323 395 416 486 529 621 655 671 718 809 865 909 917 946 1030 1102 1141 1178 1188 1292 1316 1403 1538 2731 2981 3007 3034 3068", "poses_and_their_eV_above_it_on_the_structures_mesh": [["C to 2 Si and 2 Ti; C to 1 Si and 1 Ti (×2)", 0.0], ["C to 1 Si and 2 Ti; C to 1 Si and 1 Ti; H to 1 Ti; C to 1 Si", 0.43], ["C to 2 Si and 2 Ti; C to 1 Si and 1 Ti; C to 1 Si (×2); C to 1 Ti; C to 1 Si and 2 Ti; H to 1 Ti", 0.46], ["C to 1 Si and 2 Ti; C to 1 Ti; C to 1 Si; C to 1 Si and 1 Ti", 0.6], ["C to 1 Si and 2 Ti; C to 1 Ti; C to 1 Si (×2); C to 1 Si and 1 Ti", 0.65]], "structure_Å": "C1 0.00 0.00 0.43; C2 0.25 0.38 1.84; H3 -0.11 -0.29 2.64; C4 0.91 1.51 2.17; H5 1.10 1.79 3.21; C6 1.37 2.45 1.07; H7 2.46 2.63 1.22; C8 0.66 3.79 1.27; H9 1.14 4.38 2.06; C10 -0.63 4.17 0.91; H11 -1.04 5.02 1.47; Ti(s) -1.48 0.95 -1.34; Ti(s) 1.22 -1.35 -1.27; Si(s) 0.99 1.30 -0.51; Si(s) -1.17 -1.40 0.06; Ti(s) 2.78 3.20 -1.05; Ti(s) 0.16 5.43 -0.97; Si(s) -1.68 3.38 -0.40"}, "run_times": ["a search for a fragment's poses with the learned potential PET-MAD (101 atoms): 783 s on 16 vCPUs (Intel Xeon).", "relaxations with a learned potential, and not DFT (101 atoms): 24 s on one shared H100.", "rev-vdW-DF2 relaxation of a slab, 6 runs (90 to 101 atoms): 52 to 255 s each on 16 vCPUs (AMD EPYC, Intel Xeon).", "rev-vdW-DF2 single point on a slab, with a search for lower electronic states, 3 runs (90 to 101 atoms): 31 to 434 s each on 16 vCPUs (AMD EPYC, Intel Xeon).", "r²SCAN+rVV10 single point on a slab, with a search for lower electronic states, 2 runs (90 to 101 atoms): 119 to 184 s each on 16 vCPUs (AMD EPYC).", "optB88-vdW single point on a slab, with a search for lower electronic states, 2 runs (90 to 101 atoms): 33 to 69 s each on 16 vCPUs (AMD EPYC).", "RPBE single point on a slab, with a search for lower electronic states, 2 runs (90 to 101 atoms): 44 to 101 s each on 16 vCPUs (AMD EPYC, Intel Xeon).", "rev-vdW-DF2 force constants of an adsorbate by finite differences in the DFT code, 2 runs (101 atoms): 954 to 1,343 s each on 16 vCPUs (Intel Xeon)."]}